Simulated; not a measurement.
{"formula": "Sr3B2N4", "space_group": "P2_12_12_1", "property": "Bader charges", "method": {"name": "r²SCAN, with Bader's analysis of the density", "program": "our DFT code", "known_error": "In our tests on over 100 crystals, our DFT code's and VASP's mean charges of an element differed by 0.01 e in the median, and by about 0.3 e at most, in perchlorates, where our DFT code's match a calculation with all the electrons."}, "notes": ["Sites are numbered by element in the order of the structure's list, and are given only where an element's atoms differ by 0.05 e or more.", "A Bader charge is not an oxidation state: in a salt it's usually smaller, and in an alloy it also counts how the atoms share the space.", "Our own script averages the atoms' charges, and gives any maximum of the density on a bond between two like atoms of a non-metal or metalloid to those atoms.", "The remaining notes are on the crystal's structure and ground state.", "The gap in r²SCAN is typically 20 to 30% too narrow, by our tests."], "values": {"mean_charges_e": {"Sr": 1.55, "B": 2.05, "N": -2.19}, "charges_of_unlike_sites_e": {"Sr1": 1.59, "Sr2": 1.54, "Sr3": 1.53}, "mean_basin_volumes_Å3": {"Sr": 17.9, "B": 3.4, "N": 21.5}}, "structure": {"cell": {"a": 3.972, "b": 10.709, "c": 13.785}, "sites": [["Sr", "4a", 0.0979, 0.1892, 0.3866], ["Sr", "4a", 0.1464, 0.4545, 0.8282], ["Sr", "4a", 0.2187, 0.344, 0.0926], ["B", "4a", 0.0906, 1.0001, 0.0207], ["B", "4a", 0.239, 0.1364, 0.7602], ["N", "4a", 0.0804, 0.3953, 0.4952], ["N", "4a", 0.0925, 0.2461, 0.7425], ["N", "4a", 0.1375, 0.9755, 0.2843], ["N", "4a", 0.2074, 0.1166, 0.0372]], "relaxed_in": "r²SCAN", "starting_structure": "a calculated one from the Open Quantum Materials Database"}, "ground_state": {"method": "r²SCAN", "program": "our DFT code", "energy_above_hull_meV_per_atom": 0, "magnetic_order": "none"}, "run_times": {"this_property": ["Our DFT code, r²SCAN single point with Bader charges (36 atoms, 72 k-points): 24 s on 16 vCPUs (AMD EPYC)."]}}